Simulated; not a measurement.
{"property": "adsorption energy", "adsorbate": "SF6", "adsorbate_name": "sulfur hexafluoride", "adsorbate_formula": "F6S", "surface": "a free sheet of graphene", "series": ["Adsorption of fluorinating gases on a free sheet of graphene, changing the gas", "Adsorption of the compounds MF6 on a free sheet of graphene, changing the central atom M", "Adsorption of SF6 on layered materials, changing the material"], "definition": "The energy of the slab with one adsorbate, less those of the relaxed clean slab and the free adsorbate, so that a negative one means binding. It has no zero-point, thermal or spin–orbit term.", "method": "Plane-wave PAW DFT, with a dipole correction and Gaussian smearing of 0.2 eV, extrapolated to none. r²SCAN+rVV10 relaxed the slabs at a cutoff of 570 eV with a shifted 3×3 mesh. rev-vdW-DF2 and RPBE-D3 are self-consistent single points on those structures, at 510 eV. D3 is the dftd3 library's, with zero damping for RPBE. The free adsorbate is in a box, at Γ with 0.01 eV of smearing. The DFT code's cutoffs are the middle of a smooth edge, and its single points have its search for lower electronic states. The slab's runs have no spin.", "slab": "The sheet has the bulk crystal's lattice, and one atom is held so that it can't drift. Its cell has 50 C, and one adsorbate on one side, which is 0.77 per nm².", "search": "The learned potential PET-MAD with D3 and another learned potential proposed poses from 240 starts and 48 further moves. DFT took a few steps in 8 trials, and went on to relax 3. The search was for the whole molecule, and didn't look for its reactions, whose products may lie much lower. Starts were put in contact, so a barrier may lie between the gas and a structure here.", "known_errors": "Against 9 measured energies of hydrocarbons, N₂ and CO on graphite or graphene, r²SCAN+rVV10 passed our check. It missed them by 0.01 eV on average (3% of their mean), and changes between like cases by 0.02 eV (7%). The other methods' errors in the energies were 6% in rev-vdW-DF2 and 6% in RPBE-D3. None of those adsorbates had F or S, so this case counts as unchecked. In 76 adsorptions of molecules on silicon and, less often, its oxide and nitride, mostly weak ones, the mean differences from our values corrected to CCSD(T) were 8% (0.05 eV) for r²SCAN+rVV10, 10% for rev-vdW-DF2, 12% for ωB97M-V, 15% for RPBE-D3 and 17% for HSE06-D3. In 70 random cases, two searches that were at least as thorough as this one differed by over 0.05 eV in five (by up to 1.2 eV, or about 50%), and in a sixth only one of them found a minimum with the molecule whole. So a lower structure is missed in a few per cent or more. In 25 cases, 1.3 to 2 times the area moved the energy by 0.02 eV on average (1%), and 0.19 at most. In 27 cases on nine crystalline faces, a slab half as thick again moved it by 0.01 eV on average (1%) and 0.08 at most, but on rutile TiO₂(110) the thickness moved it by up to 0.3 eV (12%).", "adsorption_energy_eV": {"r²SCAN+rVV10": -0.25, "rev-vdW-DF2": -0.2, "RPBE-D3": -0.18}, "agreement": "The 3 functionals agree on the sign. They span 0.07 eV, or 28% of r²SCAN+rVV10's value.", "in_r²SCAN+rVV10": {"geometry": {"about": "A bond here is a distance within 0.4 Å of the sum of two covalent radii, or 0.3 Å with H.", "binding": "No atom of it is within bonding distance of the surface, and it has no ordinary hydrogen bond.", "pair_that_comes_nearest_to_a_bond_ang": {"adsorbate F to surface C": 3.25}, "height_of_its_lowest_F_over_the_outermost_C_ang": 2.95, "its_most_changed_bonds_free_and_adsorbed_ang": {"S–F": [[1.574, 1.573], [1.574, 1.573], [1.574, 1.573], [1.574, 1.575]]}, "largest_move_in_the_slab_but_for_H_ang": {"C": 0.03}, "shortest_distance_to_its_periodic_images_ang": 10.05}, "parts_of_the_energy_eV": {"straining_the_slab": 0.0, "straining_the_adsorbate": 0.0, "joining_the_two_in_those_shapes": -0.25}, "rVV10's_term_within_the_whole_eV": -0.18, "bader_charges_e": {"net_on_the_adsorbate's_atoms": -0.02}, "dipole_of_the_free_adsorbate_debye": 0.0, "work_function_clean_and_covered_eV": [4.27, 4.25], "structure": {"about": "In Å, from the slab's nearest atom, with z along the outward normal.", "cell_ang": [[12.274, 0.0, 0.0], [-6.137, 10.629, 0.0], [0.0, 0.0, 21.0]], "adsorbate": ["S 1.24 0.62 3.90", "F 0.10 1.24 3.00", "F 0.15 -0.08 4.79", "F 1.19 1.89 4.83", "F 1.28 -0.65 2.97", "F 2.32 1.32 3.00", "F 2.37 0.00 4.79"], "nearest_atoms_of_the_slab": ["C 0.00 0.00 0.00", "C 1.23 0.71 0.00", "C 2.45 0.00 0.01", "C 2.45 -1.42 0.02", "C 1.23 2.12 0.00", "C 1.23 -2.13 0.02", "C 0.00 -1.42 0.01", "C -1.23 0.71 0.00", "C 3.68 0.71 0.01", "C 2.45 2.83 0.01", "C 3.68 2.12 0.01", "C -1.23 2.12 0.01", "C 0.00 2.83 0.01"]}}, "orbital_levels_from_the_vacuum_eV": {"about": "An empty level within 1.2 eV of the vacuum is left out.", "r²SCAN+rVV10": {"free_adsorbate": {"highest_filled": -10.69, "lowest_empty": -2.46}}}, "runs_below": "They are those on the slab with its adsorbate, and any that ran out of memory. The references' had like inputs, and are left out with their warnings. The first steps were stopped after six on purpose, which the DFT code can call a failure.", "run_times": ["relaxations with a learned potential, and not DFT (57 atoms): 26 s on one shared H100.", "search for poses with the learned potential PET-MAD-S 1.6.0 and D3 (57 atoms): 713 s on 16 vCPUs (Intel Xeon).", "r²SCAN+rVV10 first steps from several poses in the DFT code, 2 runs (57 atoms): 369 to 653 s each on 8 vCPUs (AMD EPYC, Intel Xeon).", "r²SCAN+rVV10 relaxation, 2 runs (57 atoms): 179 to 245 s each on 8 vCPUs (AMD EPYC).", "r²SCAN+rVV10 single point (57 atoms): 67 s on 8 vCPUs (AMD EPYC).", "rev-vdW-DF2 and RPBE single points (57 atoms): 131 s on 8 vCPUs (Intel Xeon)."]}